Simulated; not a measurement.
{"property": "XPS core-level shifts at a defect", "host": "4H-SiC", "formula": "SiC", "space_group": "P6_3mc", "defect": "N on a site of C next to Sc on a site of Si", "symbol": "N_C–Sc_Si(0)", "charge": 0, "series": ["Core-level shifts of N in 4H-SiC", "Core-level shifts of Sc in 4H-SiC", "Core-level shifts of the host's atoms around a guest on a site of C next to Sc on a site of Si in 4H-SiC"], "method": "Every value is calculated by DFT, and not measured, in the plane-wave PAW program VASP 6.6.1. The cell has 160 sites, on a lattice from r²SCAN in our DFT code, with one mean-value k-point, a cutoff of 410 eV and the PAW files C, N, Sc_sv and Si_GW. The start is the lowest state of this charge in an earlier search of many sites, shapes and spins, in r²SCAN and HSE06. Its relaxation is in the meta-GGA r²SCAN, as a closed shell. That state's bonds, charges and core levels are used to choose at most three atoms, within 5.5 Å of the defect. On that structure, r²SCAN, the screened hybrid HSE06 and the GGA PBEsol give each one's binding energy as the difference of two total energies (ΔSCF), without and with a whole core hole. Its electron leaves the cell, the valence electrons relax, and the atoms and the other core electrons are held. The hole has no spin, and there is no spin–orbit coupling. Such an energy holds a constant of the PAW file, so only its shift is given, from a reference in the same supercell. Our own code aligns each cell with the perfect one by its far atoms' core levels, and takes out the potential of a charged defect's images, as Kumagai and Oba's point charges (Phys. Rev. B 89, 195205) in the crystal's calculated static permittivity. Bader charges are from critic2, with the smooth valence density summed in the whole density's basins, so they can differ from all-electron ones. The warm-ups start from neutral atoms' density, which in a charged cell draws a harmless warning from VASP's mixer (BRMIX).", "definitions": "A positive shift is to a higher binding energy. It's that between two peaks of one sample, with one Fermi level, in the limit of few defects. A defect that moves the Fermi level also moves all the peaks together, which isn't counted. A charged defect's own potential is counted, with no screening by free carriers or by a nearby defect of the other sign. The initial-state part is from the Kohn–Sham core level in the ground state, and the screening part is the rest, which is negative where the electrons screen the hole better than at the reference. The final state is the one that an SCF with a closed shell reached, and there are no satellites, widths or intensities. Few atoms lie beside a dilute defect, so a shift doesn't show that its peak could be seen. A small v is a vacancy.", "lab_check": "This method missed its lab check, whose mark was a mean miss of 25%. On 36 shifts of a host's atom with one or two known bonds changed, r²SCAN's mean miss was 0.63 eV, or 56% of the measured shifts' mean size (59% in HSE06 and 52% in PBEsol). Of the 34 that were measured at 0.3 eV or more, it gave 33 the right sign and 1 almost no shift, but it gave the smaller shift of Si–H in silicon the wrong sign. All are lines of O, C, Si, Ge or As, so no metal's line was checked, and none was measured at a lone defect in a bulk crystal. They are of the same bond at a surface, at an interface or in a film, where its strain, screening and charge differ. Our shift was too large in 13 of the 14 where our defect was charged (mostly O–H), and too small in 15 of the 22 where it was neutral. On 6 shifts between two forms of a guest, mostly in heavily doped or implanted samples, r²SCAN's mean miss was 2.55 eV (89%), with every sign right. Most of that miss is from two shifts in SiO₂ between forms of opposite charge, which it made about 2.5 times too large.", "known_error": "In our tests in r²SCAN, a cell about twice as large moved 35 shifts at 16 charged defects by a mean 0.02 eV (1.5% of their mean size) and at most 0.08, and 12 shifts at 6 neutral ones by a mean 0.04 eV (6%) and at most 0.15, at a deep defect in silicon. A cutoff of 600 eV with harder PAW files for the light elements moved 20 shifts by a mean 0.01 eV (0.7%). Like atoms' core levels in the perfect cells differ by up to 0.04 eV, and mostly by under 0.01, so a shift of under 0.1 eV means little. Searching 61 defects again, with three times the random moves, found a lower state at 7 of their 183 stable charges (4%).", "lines": [{"line": "N 1s", "atom": "N1", "which": "the defect's own N", "neighbours_in_r²SCAN": "3 Si at 1.83 Å and 1 Sc at 2.11 Å", "Bader_charge_in_r²SCAN_e": -2.26, "against": "the line of N_C(+1) in the same crystal", "shift_eV": {"r²SCAN": -1.18, "HSE06": -1.17, "PBEsol": -1.13}, "agreement_between_methods": "The three methods agree on the sign. They span 0.05 eV, or 4% of their mean size.", "parts_in_r²SCAN_eV": {"initial_state": -1.36, "screening": 0.18}, "alignment_and_images_included_in_r²SCAN_eV": -0.34, "reference_sites_in_r²SCAN": [{"neighbours": "4 Si at 1.91 to 1.92 Å", "Bader_charge_e": -2.29}]}, {"line": "Sc 2p", "atom": "Sc2", "which": "the defect's own Sc", "neighbours_in_r²SCAN": "3 C at 2.10 to 2.14 Å and 1 N at 2.11 Å", "Bader_charge_in_r²SCAN_e": 1.74, "against": "the line of Sc_Si(-1) in the same crystal", "shift_eV": {"r²SCAN": 0.93, "HSE06": 0.94, "PBEsol": 0.88}, "agreement_between_methods": "The three methods agree on the sign. They span 0.06 eV, or 7% of their mean size.", "parts_in_r²SCAN_eV": {"initial_state": 0.92, "screening": 0.01}, "alignment_and_images_included_in_r²SCAN_eV": 0.34, "reference_sites_in_r²SCAN": [{"neighbours": "4 C at 2.11 to 2.14 Å", "Bader_charge_e": 1.7}]}, {"line": "C 1s", "atom": "C7", "which": "the C whose bonds the defect changes most, or one of several such, which is on or near a site of its own, 2.1 Å from the nearest part of the defect", "neighbours_in_r²SCAN": "3 Si at 1.83 Å and 1 Sc at 2.10 Å", "Bader_charge_in_r²SCAN_e": -2.63, "against": "the line of C on the same kind of site in the perfect crystal", "shift_eV": {"r²SCAN": -0.99, "HSE06": -1.01, "PBEsol": -0.93}, "shift_from_the_mean_line_of_all_its_sites_eV": {"r²SCAN": -1.02, "HSE06": -1.04, "PBEsol": -0.95}, "agreement_between_methods": "The three methods agree on the sign. They span 0.08 eV, or 8% of their mean size.", "parts_in_r²SCAN_eV": {"initial_state": -0.93, "screening": -0.06}, "alignment_and_images_included_in_r²SCAN_eV": 0.0, "reference_sites_in_r²SCAN": [{"is_this_atom's": true, "share": 0.5, "neighbours": "4 Si at 1.88 to 1.90 Å", "Bader_charge_e": -2.73, "shift_from_the_mean_eV": -0.03}, {"share": 0.5, "neighbours": "4 Si at 1.89 Å", "Bader_charge_e": -2.73, "shift_from_the_mean_eV": 0.03}]}], "structure_in_r²SCAN": {"shape": "One N lies 0.31 Å from a 4-fold site of C, with 3 Si at 1.83 Å and 1 Sc at 2.11 Å. One Sc lies on a 4-fold site of Si, with 3 C at 2.10 to 2.14 Å and 1 N at 2.11 Å. Those two atoms are 2.11 Å apart. The site of C that holds N is of kind 1 of 2, which has 4 Si at 1.88 to 1.90 Å in the perfect crystal. The site of Si that holds Sc is of kind 1 of 2, which has 4 C at 1.88 to 1.89 Å in the perfect crystal.", "largest_force_eV_per_Å": 0.02, "triplet_above_the_closed_shell_at_this_structure_and_k_point_eV": 2.93, "nearest_and_most_shifted_atoms": {"columns": "atom, x, y and z (Å from the defect's middle), Bader charge (e), and initial-state shift (eV; C 1s, N 1s, Sc 2p and Si 2p) from its own site in the perfect crystal, or for one of the defect's own atoms from its reference", "rows": ["N1 -0.876 0.505 -0.311 -2.26 -1.36", "Sc2 0.876 -0.504 0.311 +1.74 +0.92", "Si3 -0.672 2.179 0.401 +2.79 +0.56", "Si4 -2.229 -0.504 0.399 +2.79 +0.58", "Si5 -0.686 0.397 -2.132 +2.78 +0.57", "C6 0.921 -2.518 -0.274 -2.63 -0.91", "C7 2.648 0.465 -0.273 -2.63 -0.93", "C8 0.918 -0.527 2.448 -2.63 -0.83", "C9 -2.185 3.045 -0.212 -2.74 +0.05", "C10 -3.741 0.374 -0.211 -2.74 +0.07", "C11 -2.185 -0.522 -2.734 -2.74 +0.14", "C12 -0.636 2.153 -2.735 -2.74 +0.13", "C13 0.895 -0.513 -2.646 -2.71 +0.43", "Si14 0.913 -2.355 -2.100 +2.74 -0.12", "Si15 2.502 0.391 -2.098 +2.74 -0.12", "C16 -2.141 -2.275 -0.216 -2.73 +0.24", "Si17 0.906 -0.518 -4.587 +2.71 +0.24"]}, "references": {"N_C(+1)": "One N lies on a 4-fold site of C, with 4 Si at 1.91 to 1.92 Å. The site of C that holds N is of kind 1 of 2, which has 4 Si at 1.88 to 1.90 Å in the perfect crystal.", "Sc_Si(-1)": "One Sc lies on a 4-fold site of Si, with 4 C at 2.11 to 2.14 Å. The site of Si that holds Sc is of kind 1 of 2, which has 4 C at 1.88 to 1.89 Å in the perfect crystal."}, "primitive_cell_Å": ["3.0779 0.0000 0.0000", "-1.5390 2.6655 0.0000", "0.0000 0.0000 10.0772"], "supercell_matrix": [[0, 4, 0], [2, -1, -1], [-5, -2, 0]], "nearest_image_Å": 12.3}, "run_times": ["r²SCAN relaxation in VASP, with core levels and a triplet's single point, 3 runs (160 atoms): 334 to 446 s each on 16 vCPUs (AMD EPYC).", "r²SCAN relaxation of the perfect cell in VASP, with core levels and Bader charges (160 atoms): 369 s on 16 vCPUs (AMD EPYC).", "r²SCAN single point in VASP, and its Bader charges in critic2, 4 runs (160 atoms): 177 to 254 s each on 16 vCPUs (AMD EPYC, Intel Xeon).", "r²SCAN single points without a core hole and with each, in VASP, from a semilocal warm-up, 4 runs (160 atoms): 234 to 2,073 s each on 16 vCPUs (AMD EPYC, Intel Xeon).", "HSE06 single point without a core hole, in VASP, from a semilocal warm-up, 4 runs (160 atoms): 411 to 729 s each on 16 vCPUs (AMD EPYC).", "HSE06 single point with a core hole, in VASP, from a semilocal warm-up, 7 runs (160 atoms): 386 to 798 s each on 16 vCPUs (AMD EPYC, Intel Xeon).", "PBEsol single points without a core hole and with each, in VASP, from a semilocal warm-up, 4 runs (160 atoms): 180 to 706 s each on 16 vCPUs (AMD EPYC).", "PBEsol single point without a core hole, in VASP, from a semilocal warm-up (160 atoms): 72 s on 16 vCPUs (AMD EPYC)."]}